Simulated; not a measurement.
{"formula": "TaNb2Ir", "space_group": "P4_2/mmc", "property": "surface energy and work function", "of": {"face": "(0 0 1)", "termination": "half a plane of Ta, with Nb2Ir at 1.30 Å beneath it as cut"}, "method": {"name": "r²SCAN on a slab", "program": "dft", "known_error": "In our r²SCAN tests, work functions were 0.2 eV too low on average and up to 0.7 (37 faces of 16 crystals), and five elements' mean surface energies within 21% of measurement; compounds' are untested."}, "notes": ["The surface stress is rough: in our test on one face of a metal, it went from 0.8 to 1.9 N/m with the mesh and the thickness.", "The cut leaves half of one plane on each side, and a face that ends in a whole plane can have very different values.", "The slab is bare and stoichiometric. A learned potential (PET-OMat) chose its cut and starting positions, from which r²SCAN relaxed it. A reconstruction may have been missed, and no other thickness was tried.", "The values leave out spin–orbit coupling."], "structure": {"cell": {"a": 5.13, "c": 5.181}, "sites": [["Ta", "2e", 0, 0, 0.25], ["Nb", "4k", 0.2492, 0.5, 0.5], ["Ir", "2c", 0, 0.5, 0]], "relaxed_in": "r²SCAN", "starting_structure": "a calculated one from the Open Quantum Materials Database", "slab": {"atoms": 48, "thickness_A": 15.5, "surface_cell": {"a": 7.25, "b": 7.25, "gamma": 90.0}}}, "values": {"surface_energy_J_per_m2": 2.92, "work_function_eV": 4.16, "tensile_surface_stress_averaged_over_directions_N_per_m": 3.0, "outer_atoms_move_out_from_slab_middle_A": {"Ta": -0.17}}, "ground_state": {"method": "r²SCAN", "program": "dft", "energy_above_hull_meV_per_atom": 0, "magnetic_order": "none"}, "notes_on_the_results": {"notes": ["The cut breaks 15.2 Nb–Ir (2.89 Å), 15.2 Nb–Nb (3.17 Å), 15.2 Ta–Nb (3.14 Å), 7.6 Ta–Ir (2.87 Å) and 3.8 Ta–Ta (2.59 Å) bonds per nm², for the two new faces together.", "Another cut of this face gives 2.89 J/m², as the mean of its two sides.", "Another cut of this face gives 2.92 J/m², as the mean of its two sides."]}, "run_times": {"this_property": ["The learned potential PET-OMat, first guess at the structure, which DFT may not use (8 atoms): 10 s on 4 vCPUs (AMD EPYC).", "The learned potential PET-OMat, screening and relaxations of candidate slabs, 3 runs (at most 112 atoms): from 36 s (1 face) to 4.0 min (12 faces) on 16 vCPUs, summing to 5.2 min.", "r²SCAN relaxation in a fixed cell, 7 runs (cell with vacuum): from 64 s (24 atoms, 56 k-points, 6 steps) to 3.2 min (48 atoms, 24 k-points, 8 steps) on 16 vCPUs (Intel Xeon), summing to 12 min.", "r²SCAN single point, 11 runs: from 19 s (16 atoms, 832 k-points) to 4.2 min (48 atoms, 66 k-points, cell with vacuum) on 16 vCPUs, summing to 13 min.", "r²SCAN single point, 3 runs (8 atoms): from 51 s (1,573 k-points) to 2.2 min (1,584 k-points) on 4 vCPUs (Intel Xeon), summing to 4.5 min.", "Together these used 8.4 vCPU-hours.", "These runs were for 7 cuts of its faces together."]}}